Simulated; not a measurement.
{"formula": "TaW4Si10", "space_group": "I4/mmm", "property": "orbital make-up of the electronic states", "method": {"name": "r²SCAN, with Löwdin's projections of the states", "program": "our DFT code", "known_error": "In our tests on 61 crystals, our DFT code and VASP agreed within 0.05 eV on a centre and 1 point on a share nine times in ten, but another choice of orbitals often changes a share by 10 to 60% of itself, and typically moves a centre by 0.1 eV, or by 0.3 for an early metal's d and 0.7 for a metal's p."}, "notes": ["Our DFT code projects the states on free atoms' orbitals, made orthogonal by Löwdin's method, and our own script averages over energy, so counts and shares are approximate.", "A shell's centre is the mean energy of the middle 80% of its filled states, over all its element's atoms, and its marks are the means around their 10% and 90% points. Its count includes its share of the bonds, so a formally empty shell has one too.", "Energies are from the Fermi level, and states are counted down to −17 eV. A shell may have gaps between its marks, so its centre is a mean and needn't be a level. Weight in a distant band can pull a mark far out, and the centre too.", "Densities of states are of both spins, and are converged to about 5%, except beside narrow peaks and in dips. Those at the Fermi level are averaged over about 0.1 eV, so beside a steep edge they take in its tail.", "The rest of the states lies in shells that aren't named, such as most elements' outer s, or in no orbital, as between the atoms. Most metals' empty p shells aren't projected on, so their neighbours' counts and shares take in part of that weight.", "These states are calculated without spin–orbit coupling, which would split Ta 5d and W 5d."], "values": {"filled_shells": {"Ta 5d": {"electrons_per_atom": 4.5, "centre_eV": -2.92, "lower_mark_eV": -7.8, "upper_mark_eV": -0.9}, "W 5d": {"electrons_per_atom": 5.4, "centre_eV": -3.27, "lower_mark_eV": -7.8, "upper_mark_eV": -1.1}, "Si 3p": {"electrons_per_atom": 2.7, "centre_eV": -4.87, "lower_mark_eV": -10.2, "upper_mark_eV": -1.8}}, "states_at_the_fermi_level_per_eV_per_atom": 0.14, "mean_states_per_eV_per_atom_in_ranges_from_the_fermi_level": {"−1.5 to 0 eV": 0.26, "−0.3 to 0 eV": 0.17, "0 to 0.3 eV": 0.14, "0 to 1.5 eV": 0.18}, "shares_at_the_fermi_level_percent": {"W 5d": 48, "Ta 5d": 25, "Si 3p": 22, "the rest": 5}, "states_at_the_fermi_level_per_eV_per_atom_of_its_element": {"Ta 5d": 0.54, "W 5d": 0.25, "Si 3p": 0.046}}, "structure": {"cell": {"a": 3.219, "c": 39.403}, "sites": [["Ta", "2a", 0, 0, 0], ["W", "4e", 0, 0, 0.2005], ["W", "4e", 0, 0, 0.3984], ["Si", "4e", 0, 0, 0.0682], ["Si", "4e", 0, 0, 0.134], ["Si", "4e", 0, 0, 0.2668], ["Si", "4e", 0, 0, 0.3323], ["Si", "4e", 0, 0, 0.4654]], "relaxed_in": "r²SCAN", "starting_structure": "a calculated one from the Materials Project"}, "ground_state": {"method": "r²SCAN", "program": "our DFT code", "energy_above_hull_meV_per_atom": 16, "magnetic_order": "none"}, "notes_on_the_results": {"notes": ["Within 1.5 eV of the Fermi level the density of states, per eV and atom and averaged over about 0.1 eV, is highest (0.44) at the lower end of that range. Within 1.5 eV of the Fermi level it is lowest (0.12) at +0.35 eV."]}, "run_times": {"this_property": ["Our DFT code, r²SCAN single point with density of states (15 atoms, 11×11×11 k-mesh, 20×20×20 k-mesh for the density of states): 52 s on 16 vCPUs (AMD EPYC)."]}}